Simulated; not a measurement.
{"formula": "SrAl2C2", "space_group": "P-3m1", "property": "relaxed structure and formation energy", "method": {"name": "r²SCAN", "program": "dft", "known_error": "On alloys and other crystals with few anions or none in our tests, it missed measured formation enthalpies by 0.05 eV per atom and volumes by 1.5% on average. Its competing phases and elements may have used any of our builds. Put on one zero, their energies agreed within 0.13 meV per atom in nine of ten, but about one magnetic run in fifty ended in another state."}, "notes": ["A learned potential took the relaxation's first steps, and DFT finished it. No distortion of lower symmetry was looked for, except any that an order of spins or orbitals brings, so the crystal may be unstable against one.", "The hull is built from a list of measured and predicted phases of these elements, in the same method. Most of those were relaxed by a learned potential and then loosely by DFT, which in a few left the potential's cell as it was.", "Our list of phases has no other structure of this formula, so none was compared."], "structure": {"cell": {"a": 3.519, "c": 6.584}, "sites": [["Sr", "1a", 0, 0, 0], ["Al", "2d", "1/3", "2/3", 0.3732], ["C", "2d", "1/3", "2/3", 0.6987]], "relaxed_in": "r²SCAN", "before_relaxation": {"source": "a guess, made by putting other elements into another crystal's structure, and relaxing or resizing it with learned potentials", "space_group": "P-3m1", "cell": {"a": 3.523, "c": 6.605}, "sites": [["Sr", "1a", 0, 0, 0], ["Al", "2d", "1/3", "2/3", 0.3738], ["C", "2d", "1/3", "2/3", 0.6983]]}}, "values": {"formation_energy_eV_per_atom": -0.224, "energy_above_hull_meV_per_atom": 0, "cohesive_energy_eV_per_atom": 5.07, "band_gap_eV": 0.71, "gap_is_direct": false, "least_direct_gap_eV": 1.66, "density_g_per_cm3": 3.89, "volume_Å3_per_atom": 14.12, "magnetic_order": "none", "dimensions_of_bonding": 3, "is_polar": false, "nearest_neighbours_Å": {"Al–C": 2.09, "Sr–C": 2.84}, "neighbours": {"Sr": "6 C at 2.84 Å and 6 Al at 3.19 Å [SrC₆ octahedron, angles 77 to 103°]", "Al": "4 C (3 at 2.09 and 1 at 2.14 Å), 3 Al at 2.63 Å and 3 Sr at 3.19 Å [AlC₄ tetrahedron, angles 103 to 115°]", "C": "4 Al (3 at 2.09 and 1 at 2.14 Å) and 3 Sr at 2.84 Å"}, "shortest_distances_of_other_pairs_Å": {"Sr–Sr": 3.52}, "lowest_mixture_of_other_formulas": [{"formula": "Al4C3", "space_group": "R-3m", "share_of_atoms": 0.467, "formation_energy_eV_per_atom": -0.22, "structure_is_from": "the Materials Project"}, {"formula": "Sr2C3", "space_group": "C2/m", "share_of_atoms": 0.333, "formation_energy_eV_per_atom": -0.172, "structure_is_from": "our own calculations"}, {"formula": "SrAl2", "space_group": "Imma", "share_of_atoms": 0.2, "formation_energy_eV_per_atom": -0.3, "structure_is_from": "the Materials Project"}], "energy_above_that_mixture_meV_per_atom": -4}, "notes_on_the_results": {"notes": ["Through its 6 C, Sr shares edges with 6 Sr and 6 Al, and corners with 12 Al. Through its 4 C, Al shares edges with 3 Sr and 3 Al, and corners with 6 Sr and 6 Al (Al–C–Al 115°).", "The formation energy is relative to fcc Sr (ferromagnetic in r²SCAN, unlike the real metal; the moments lower that metal by about 8 meV per Sr atom), fcc Al and graphite.", "The relaxed crystal is itself among the listed phases, one built by analogy with a form of MgAl₂C₂.", "No moments survive from a start with parallel spins.", "The band gap is indirect, from Γ to M. The least direct gap lies at a point near k = (0.4, 0, 0.29). Here k is in the reciprocal axes of the conventional cell.", "At its size, the gap in r²SCAN is typically 20 to 40% too narrow, by our tests, and can be under half the real one."]}, "run_times": {"relaxation_and_ground_state": ["The learned potential PET-MAD, first guess at the structure, which DFT may not use (5 atoms): 15 s on 4 vCPUs (Intel Xeon).", "r²SCAN single point, 2 runs (5 atoms): 6 s (196 k-points, spin-polarised) and 6 s (648 k-points) on 4 vCPUs (AMD EPYC).", "r²SCAN relaxation (5 atoms, 320 k-points, 6 steps): 8 s on 4 vCPUs (AMD EPYC).", "r²SCAN single point with band energies, 2 runs (5 atoms, 375 k-points): 4 s (bands at 41 k-points) and 8 s (bands at 208 k-points) on 4 vCPUs (AMD EPYC).", "Together these used 3.1 vCPU-minutes."]}}